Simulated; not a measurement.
{"formula": "AlN", "space_group": "P6_3mc", "property": "the optical frequencies, with the atoms that move in each", "method": {"name": "lattice dynamics at Γ, starting from the crystal as relaxed in r²SCAN0", "program": "our DFT code", "run_in": "r²SCAN0", "as_run": ["Our DFT code calculated the vibrations at Γ by perturbation theory in r²SCAN0, for the relaxed crystal."], "in_general": "The harmonic frequencies at the zone centre of the primitive cell are calculated in the ground state's own method and magnetic order, for a metal or an insulator. They leave out the longitudinal shift, anharmonicity and the rest of the zone, so they can't show that a crystal is stable. Against 15 or more crystals' measurements, r²SCAN's and HSE06's highest frequency was typically 2 or 3% off, more if soft. Our DFT code gives the force constants, or VASP the forces on displaced atoms, from which our own scripts take them. The scripts impose the crystal's symmetry and the acoustic sum rule, and find the modes."}, "notes": ["Our DFT code calculated the vibrations at Γ by perturbation theory in r²SCAN0, for the relaxed crystal."], "structure": {"cell": {"a": 3.092, "c": 4.947}, "sites": [["Al", "2b", "1/3", "2/3", 0], ["N", "2b", "1/3", "2/3", 0.3821]], "relaxed_in": "r²SCAN0", "starting_structure": "a measured one from the Crystallography Open Database"}, "values": {"lowest_optical_vibration_at_Γ_in_cm⁻¹": 257, "highest_vibration_at_Γ_without_the_longitudinal_shift_in_cm⁻¹": 766}, "notes_on_the_results": {"notes": ["Optical vibrations at Γ in cm⁻¹, each with the element that has the largest share of its kinetic energy: 257 (×2, 72% Al), 572 (100% Al), 634 (66% N), 681 (×2, 72% N), 694 (×2, 66% N), 766 (100% N). In a polar crystal these are the transverse frequencies.", "Each element's frequency in cm⁻¹, if one of its atoms moved in every primitive cell, all in step, with the other atoms held, as a root mean square over sites and directions: Al 438 and N 604. That leaves out the forces between an atom and its own copies, the nearest 3.1 Å away, so an atom that moved alone could be far faster. The root mean square of all the frequencies at Γ, with the three acoustic ones as zero, is 527 cm⁻¹."]}, "run_times": {"this_calculation": ["Our DFT code, r²SCAN0 DFPT Γ-point phonons with their ground state (4 atoms, 320 k-points): 58 s on 16 vCPUs (Intel Xeon)."]}}